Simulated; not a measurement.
{"material": "amorphous Ta₀.₇Y₀.₃O₂.₂ on SiGe", "family": "amorphous insulators on silicon, germanium and other cubic channels", "design": {"channel": "SiGe", "host": "Ta", "guest": "Y", "share": 0.3, "nitrogen": 0}, "what": "one cell of amorphous Ta₀.₇Y₀.₃O₂.₂", "formula": "Ta21Y9O66", "method": "Quenched from the melt with the learned potential PET-MAD, which also gave the vibrations, and relaxed with its cell in r²SCAN (our DFT code). The gap with vibrations is from one snapshot, so its difference from the gap at rest is noisy. A gap is at Γ. It passes over one filled level for every 20 anions, and up to as many empty ones that are spread over fewer than ten atoms. The optical permittivity is from r²SCAN in VASP.", "check_against_measurements": {"summary": "This method failed its check, against internal photoemission from one group on 12 channels and photoemission from seven groups on silicon. Between channels, a change in the insulator's conduction edge over the channel's valence edge was 0.68 eV off (root mean square), where 0.5 was allowed and predicting no change gives 0.70. A change of insulator was 0.69 eV off for electrons, against 0.64, and 0.87 for holes, against 0.92. Without silica, both were about twice as far off as predicting no change. Against internal photoemission, the conduction edges of insulators other than silica lay 0.5 eV too low on silicon, on average, and 0.5 eV too high on germanium. Barriers for holes were 0.7 eV too high on average, and Al₂O₃'s and HfO₂'s on silicon 0.9 to 2.3 eV too high. Nine of the alloy channels weren't compared, SiGe among them. The channel's gap, which the barrier for electrons subtracts, is unchecked, as are the density, the permittivity and the bonds.", "properties": {}}, "caveats": ["By our own rule, a cell is partly crystallised if its cations' strongest Bragg peak is over half a perfect crystal's. Glassy ones have 0.15 to 0.4 of it, and some lie between.", "The hybrid's gaps of these glasses can miss those of real films by about 2 eV either way. Silica's is 9.9 eV against a measured 8.9 (Afanas'ev and Stesmans, 2000)."], "quench_ps": 14.1, "partly_crystallised": false, "density_g_cm3": 6.767, "optical_permittivity_zz": 3.919, "gap_ev": {"r2scan": 4.186, "hse06": 5.269, "dielectric_dependent_pbe0": 6.088, "dielectric_dependent_pbe0_with_vibrations": 5.86}, "cations": {"Ta": {"anions_around": 5.714, "median_bond_angstrom": 1.972}, "Y": {"anions_around": 7.111, "median_bond_angstrom": 2.335}}, "largest_force_left_ev_angstrom": 0.085, "structure_from_learned_potential": {"lattice_angstrom": [[11.214, 0.0, 0.0], [0.0, 11.214, 0.0], [0.0, 0.0, 11.214]], "sites_fractional": [["O", 0.417, 0.8798, 0.9293], ["Ta", 0.6325, 0.276, 0.6288], ["O", 0.0096, 0.5549, 0.8637], ["O", 0.1732, 0.906, 0.8927], ["Ta", 0.1285, 0.7417, 0.3344], ["O", 0.3176, 0.9001, 0.6796], ["O", 0.5346, 0.753, 0.2411], ["Y", 0.6893, 0.7723, 0.5807], ["O", 0.8953, 0.8597, 0.0396], ["O", 0.4293, 0.0099, 0.4443], ["O", 0.7491, 0.3916, 0.5497], ["O", 0.6483, 0.4107, 0.3172], ["O", 0.018, 0.5583, 0.0945], ["O", 0.3828, 0.5779, 0.7515], ["Ta", 0.4175, 0.6313, 0.2625], ["Ta", 0.8726, 0.9883, 0.1497], ["O", 0.6925, 0.6362, 0.4449], ["O", 0.2494, 0.1143, 0.6153], ["Ta", 0.3231, 0.008, 0.9967], ["O", 0.7246, 0.0458, 0.1658], ["O", 0.3396, 0.2945, 0.4573], ["O", 0.6182, 0.3213, 0.7886], ["Ta", 0.9618, 0.9475, 0.4569], ["Ta", 0.9385, 0.4528, 0.9728], ["Ta", 0.7794, 0.8346, 0.8876], ["O", 0.2965, 0.7135, 0.3491], ["O", 0.1288, 0.9365, 0.3674], ["O", 0.6633, 0.3132, 0.0811], ["O", 0.2524, 0.1593, 0.2694], ["O", 0.2999, 0.3309, 0.7424], ["O", 0.813, 0.5456, 0.2478], ["O", 0.5507, 0.5429, 0.1373], ["Y", 0.464, 0.7705, 0.7691], ["Ta", 0.4156, 0.5451, 0.5898], ["O", 0.314, 0.082, 0.839], ["Y", 0.4437, 0.242, 0.8586], ["O", 0.9038, 0.106, 0.0064], ["O", 0.9996, 0.0851, 0.2127], ["Y", 0.0684, 0.7307, 0.9877], ["O", 0.8589, 0.6537, 0.62], ["O", 0.2592, 0.4884, 0.5713], ["O", 0.9061, 0.3062, 0.8818], ["O", 0.6672, 0.8221, 0.0205], ["O", 0.0863, 0.3312, 0.6174], ["Y", 0.1834, 0.5096, 0.7671], ["O", 0.7706, 0.9832, 0.8353], ["O", 0.8936, 0.3705, 0.1288], ["O", 0.4908, 0.6941, 0.5796], ["Y", 0.5609, 0.1473, 0.1302], ["Ta", 0.4872, 0.3387, 0.3867], ["Y", 0.749, 0.1761, 0.8739], ["O", 0.2423, 0.9326, 0.1287], ["O", 0.0267, 0.7724, 0.4725], ["O", 0.9665, 0.1103, 0.4734], ["O", 0.4975, 0.6703, 0.9437], ["Ta", 0.3763, 0.5662, 0.0035], ["Y", 0.9162, 0.2759, 0.5504], ["O", 0.8805, 0.918, 0.3124], ["Ta", 0.9822, 0.7526, 0.6537], ["O", 0.8489, 0.8888, 0.5663], ["Ta", 0.1598, 0.0379, 0.2303], ["Ta", 0.0387, 0.1919, 0.9464], ["O", 0.0826, 0.7778, 0.1836], ["O", 0.0767, 0.5862, 0.3302], ["Ta", 0.6988, 0.4638, 0.1311], ["Ta", 0.7606, 0.4955, 0.4088], ["O", 0.2323, 0.6155, 0.9352], ["Ta", 0.2431, 0.2835, 0.597], ["Ta", 0.5101, 0.8105, 0.0763], ["Ta", 0.9939, 0.4586, 0.2429], ["O", 0.0636, 0.9269, 0.642], ["O", 0.6756, 0.756, 0.7803], ["O", 0.3779, 0.1645, 0.0419], ["O", 0.381, 0.4028, 0.9671], ["Ta", 0.1821, 0.9887, 0.7461], ["O", 0.5815, 0.1308, 0.9408], ["O", 0.1151, 0.3547, 0.2399], ["Y", 0.2718, 0.3118, 0.1331], ["O", 0.0771, 0.1269, 0.8], ["O", 0.3617, 0.715, 0.1125], ["O", 0.7797, 0.5219, 0.9912], ["O", 0.119, 0.6711, 0.6842], ["Ta", 0.4291, 0.0163, 0.5991], ["O", 0.7719, 0.1891, 0.6639], ["O", 0.5902, 0.2293, 0.4562], ["O", 0.9205, 0.4128, 0.3998], ["O", 0.3247, 0.5117, 0.1689], ["O", 0.4953, 0.1675, 0.6623], ["O", 0.9348, 0.7831, 0.8235], ["O", 0.4451, 0.5175, 0.3917], ["O", 0.1574, 0.1199, 0.0444], ["O", 0.4683, 0.9676, 0.1187], ["O", 0.519, 0.4145, 0.5819], ["O", 0.4548, 0.2886, 0.2355], ["O", 0.1052, 0.3478, 0.9783], ["O", 0.5538, 0.9151, 0.6455]]}, "structure_after_r2scan": {"lattice_angstrom": [[11.875, 0.084, 0.113], [0.084, 11.584, 0.086], [0.113, 0.086, 10.091]], "sites_fractional": [["O", 0.4421, 0.8907, 0.9207], ["Ta", 0.6385, 0.2617, 0.6163], ["O", 0.9692, 0.4664, 0.7391], ["O", 0.2128, 0.8931, 0.8955], ["Ta", 0.1049, 0.7552, 0.3256], ["O", 0.3486, 0.9145, 0.6631], ["O", 0.512, 0.721, 0.2501], ["Y", 0.7382, 0.8113, 0.5435], ["O", 0.8457, 0.874, 0.093], ["O", 0.4321, 0.0552, 0.3858], ["O", 0.7484, 0.3867, 0.5459], ["O", 0.6408, 0.4454, 0.304], ["O", 0.0072, 0.5539, 0.0265], ["O", 0.4372, 0.4932, 0.8005], ["Ta", 0.3788, 0.6365, 0.2793], ["Ta", 0.8509, 0.0063, 0.1877], ["O", 0.741, 0.6451, 0.4366], ["O", 0.2682, 0.1038, 0.599], ["Ta", 0.34, 0.9959, 0.0176], ["O", 0.7103, 0.0677, 0.1882], ["O", 0.3418, 0.3327, 0.4144], ["O", 0.6109, 0.3017, 0.7932], ["Ta", 0.9765, 0.979, 0.4845], ["Ta", 0.9304, 0.4422, 0.9179], ["Ta", 0.7772, 0.845, 0.9103], ["O", 0.2604, 0.7219, 0.3589], ["O", 0.1217, 0.936, 0.3823], ["O", 0.6939, 0.3043, 0.0819], ["O", 0.2074, 0.173, 0.3559], ["O", 0.3059, 0.3208, 0.6894], ["O", 0.8155, 0.5199, 0.2073], ["O", 0.5455, 0.5131, 0.0653], ["Y", 0.5011, 0.8013, 0.7434], ["Ta", 0.43, 0.5278, 0.6185], ["O", 0.3175, 0.0871, 0.8572], ["Y", 0.4346, 0.2466, 0.8558], ["O", 0.9064, 0.1091, 0.0405], ["O", 0.9864, 0.07, 0.2809], ["Y", 0.1105, 0.723, 0.9615], ["O", 0.8598, 0.6772, 0.6454], ["O", 0.2789, 0.5527, 0.5984], ["O", 0.8932, 0.2768, 0.852], ["O", 0.6571, 0.7866, 0.0283], ["O", 0.1063, 0.3333, 0.5763], ["Y", 0.1642, 0.4752, 0.7441], ["O", 0.7548, 0.9944, 0.8794], ["O", 0.9429, 0.3489, 0.0883], ["O", 0.5027, 0.6651, 0.6051], ["Y", 0.5311, 0.115, 0.1941], ["Ta", 0.5034, 0.363, 0.3712], ["Y", 0.7221, 0.1766, 0.9177], ["O", 0.2278, 0.9538, 0.1467], ["O", 0.0071, 0.7751, 0.4758], ["O", 0.9775, 0.1268, 0.5384], ["O", 0.4815, 0.6793, 0.9139], ["Ta", 0.3847, 0.5419, 0.98], ["Y", 0.9201, 0.3016, 0.615], ["O", 0.8439, 0.9377, 0.376], ["Ta", 0.979, 0.7627, 0.6757], ["O", 0.8813, 0.908, 0.6227], ["Ta", 0.1466, 0.0646, 0.2498], ["Ta", 0.0263, 0.2015, 0.9538], ["O", 0.0712, 0.8021, 0.1582], ["O", 0.0563, 0.6063, 0.2902], ["Ta", 0.6884, 0.4575, 0.0984], ["Ta", 0.7724, 0.4975, 0.3983], ["O", 0.2394, 0.5815, 0.9191], ["Ta", 0.2417, 0.2597, 0.5398], ["Ta", 0.5022, 0.7857, 0.0674], ["Ta", 0.9963, 0.4649, 0.2167], ["O", 0.0923, 0.9231, 0.6457], ["O", 0.6903, 0.7972, 0.7623], ["O", 0.3504, 0.1363, 0.1101], ["O", 0.3511, 0.375, 0.9836], ["Ta", 0.2061, 0.9923, 0.7456], ["O", 0.5469, 0.1354, 0.9748], ["O", 0.1241, 0.3866, 0.2417], ["Y", 0.2845, 0.311, 0.1769], ["O", 0.0924, 0.1059, 0.825], ["O", 0.3515, 0.7013, 0.097], ["O", 0.7795, 0.4965, 0.9428], ["O", 0.0943, 0.6692, 0.7467], ["Ta", 0.4437, 0.0234, 0.5593], ["O", 0.7663, 0.1803, 0.6595], ["O", 0.5943, 0.2345, 0.4226], ["O", 0.9251, 0.4309, 0.3939], ["O", 0.335, 0.5059, 0.1801], ["O", 0.5073, 0.1496, 0.6496], ["O", 0.9344, 0.7984, 0.8641], ["O", 0.4468, 0.5296, 0.402], ["O", 0.1251, 0.1714, 0.0992], ["O", 0.4619, 0.9361, 0.1439], ["O", 0.5216, 0.3922, 0.5711], ["O", 0.4739, 0.2996, 0.2101], ["O", 0.0935, 0.3462, 0.902], ["O", 0.5662, 0.9184, 0.5678]]}, "run_times": ["r²SCAN and HSE06 on the channel's crystal in our DFT code (8 atoms): 40 s on 16 vCPUs (AMD EPYC).", "melt, quench and vibrations of the glass with PET-MAD, 6 runs (96 atoms): 1,650 to 1,811 s each on 4 vCPUs (AMD EPYC).", "r²SCAN relaxation of the glass in our DFT code, 6 runs (96 atoms): 253 to 549 s each on 16 vCPUs (AMD EPYC, Intel Xeon).", "levels of the glass in our DFT code, once with HSE06 and twice with dielectric-dependent PBE0, 6 runs (96 atoms): 205 to 773 s each on 16 vCPUs (AMD EPYC, Intel Xeon).", "melt and quench of the insulator on the channel with PET-MAD, 10 runs (219 atoms): 651 to 1,032 s each on 16 vCPUs (AMD EPYC, Intel Xeon).", "r²SCAN relaxation of the stack in our DFT code, 10 runs (219 atoms): 188 to 1,100 s each on 16 vCPUs (AMD EPYC, Intel Xeon)."]}